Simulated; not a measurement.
{"formula": "Sc6PtCu2", "space_group": "Immm", "property": "magnetic ground state among collinear orders", "method": {"name": "r²SCAN", "program": "dft", "known_error": "On metals with no moment on V to Ni or in an f shell in our tests, it told rightly whether a magnet has a net moment or is an antiferromagnet in 4 of 7, gave moments to 7 of 18 that have no magnetic order, and made weak magnets' moments several times too large. Its competing phases and elements may have used any of our builds. Put on one zero, their energies agreed within 0.13 meV per atom in nine of ten, but about one magnetic run in fifty ended in another state."}, "notes": ["The moments are spins alone, and a site's is that within a sphere whose radius is about 0.4 of its atom's shortest bond.", "A label such as Sc1 counts that element's sites, in the structure's order.", "The values with spin–orbit coupling rest on a further run, with no atom moved and the spins started along c. All the others leave it out.", "The polarisation is averaged over about 0.1 eV."], "caution": "Some of these results are doubtful; see the notes after them.", "values": {"magnetic_order": "ferromagnetic", "kind_of_order_is_decided_in_this_method": false, "net_moment_μB_per_formula_unit": 0.64, "magnetisation_T": 0.042, "site_moments_μB": {"Sc1": 0.04, "Sc2": 0.06, "Sc3": 0.04}, "spin_polarisation_at_fermi_level_percent": 14, "with_spin_orbit": {"net_spin_moment_μB_per_formula_unit": 0.46}, "without_it_on_the_same_k_points": {"net_spin_moment_μB_per_formula_unit": 0.58}, "list_of_orders": [{"order": "parallel spins", "energy_meV_per_magnetic_atom": 0}, {"order": "no moments", "energy_meV_per_magnetic_atom": 1.1}]}, "structure": {"cell": {"a": 8.805, "b": 8.896, "c": 9.038}, "sites": [["Sc", "8l", 0, 0.3272, 0.2825], ["Sc", "8m", 0.1802, 0, 0.2666], ["Sc", "8n", 0.1942, 0.2499, 0], ["Pt", "2a", 0, 0, 0], ["Pt", "2d", 0.5, 0, 0.5], ["Cu", "4e", 0.3598, 0, 0], ["Cu", "4h", 0, 0.1291, 0.5]], "relaxed_in": "r²SCAN", "starting_structure": "a calculated one from the Alexandria database"}, "ground_state": {"method": "r²SCAN", "program": "dft", "energy_above_hull_meV_per_atom": 46}, "notes_on_the_results": {"notes": ["By their coarse meshes of k-points, the list's energies can be several meV off.", "The magnetic order is undecided, since the lowest states are too close to rank with confidence. One of them has no moments, and the values are for another. DFT often gives a metal weak moments that the real one lacks, so this one's may not be real.", "No state is clearly lower than this one, of those found from 11 collinear starts. The list's distances and energies, per Sc, are from rougher runs with fewer k-points, on the structure relaxed from parallel spins. With the full k-points, and relaxed only where that promised a gain, the best other state lies 0.8 meV per Sc higher. One rougher run, whose opposed spins are slight within the atomic spheres, ended 0.6 meV per Sc above parallel spins, and isn't counted among the other states."]}}